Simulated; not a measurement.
{"formula": "DyIr2B2", "space_group": "Fddd", "property": "electric field gradients and quadrupole couplings", "method": {"name": "r²SCAN", "program": "our DFT code", "known_error": "These runs use's own PAW data, which differ from the ground state's."}, "notes": ["The gradients are for atoms at rest. Vzz is the tensor's principal value of largest size. A coupling is the size of eQVzz/h, for the isotope's tabulated quadrupole moment Q (Stone, IAEA, INDC(NDS)-0833, 2021).", "Spin–orbit coupling is left out, which can move the gradients at and beside Ir. In our tests it moved some heavy elements' by next to nothing, and Bi's in Bi₂Se₃ by over half.", "In our tests on five metals of lanthanides with 4f in the core, each relaxed in both codes, our DFT code's and VASP's gradients at atoms other than the lanthanide and Pt differed by up to a quarter, and small ones and their asymmetries by more.", "Any hyperfine field from the 4f moments of Dy is left out.", "The remaining notes are on the crystal's structure and ground state.", "Dy is calculated as trivalent, with its 4f electrons held in the core, so their moment and levels are left out. Its PAW file is pslibrary's, regenerated with an added f projector that was set by agreement with VASP.", "The ground state's values with spin–orbit coupling are our DFT code's without it, plus the changes that VASP finds in r²SCAN, since our DFT code can't add it with our PAW files that hold 4f electrons in the core."], "caution": "Some of these results are doubtful; see the notes after them.", "structure": {"origin_choice": 2, "cell": {"a": 5.759, "b": 9.271, "c": 10.866}, "sites": [["Dy", "8a", 0.125, 0.125, 0.125], ["Ir", "16g", 0.125, 0.125, 0.4978], ["B", "16f", 0.125, 0.4445, 0.125]], "relaxed_in": "r²SCAN", "starting_structure": "a calculated one from the Materials Project"}, "values": {"sites": {"Dy": {"Vzz_1e21_V_per_m2": null}, "Ir": {"Vzz_1e21_V_per_m2": 25.0, "asymmetry": 0.04, "Vzz_axis": "at 66° to its shortest bond (to B)", "isotope": "191Ir", "quadrupole_coupling_size_MHz": 492, "highest_NQR_line_MHz": 246}, "B": {"Vzz_1e21_V_per_m2": 1.38, "asymmetry": 0.88, "isotope": "11B", "quadrupole_coupling_size_MHz": 1.35, "highest_NQR_line_MHz": 0.758}}}, "ground_state": {"method": "r²SCAN", "program": "our DFT code", "energy_above_hull_meV_per_atom": 0, "magnetic_order_without_4f_moments": "none"}, "notes_on_the_results": {"notes": ["In 10²¹ V/m², Vzz comes out as +19.9 (asymmetry 0.08) at Dy. That isn't given as a value, since the 4f electrons are frozen as a round shell, which leaves out their own gradient.", "Among the atoms of Ir, Vzz lies along 2 different directions.", "By Löwdin's projections in our DFT code, Ir's d orbitals hold 7.85 electrons, and dxy + dx²−y² − (dxz + dyz)/2 − dz² is −0.29, with z along the axis of Vzz. These counts move charge from anions to cations, so they compare only between sites with like neighbours, and to about 0.03 electron. A positive imbalance makes Vzz more positive, but uneven p orbitals, which aren't counted, often outweigh it.", "The gradient at Ir is less sure than the known error says.", "At B, a coarser mesh of k-points may change the gradient by up to a quarter, or by 0.04 × 10²¹ V/m² where it is small.", "Where the asymmetry is near 1, Vzz's sign and axis say little."]}, "run_times": {"this_property": ["Our DFT code, r²SCAN single point with electric field gradients (10 atoms, 2,880 k-points): 1.7 min on 4 vCPUs (Intel Xeon).", "Our DFT code, r²SCAN single point with electric field gradients on a coarser k-mesh as a check (10 atoms, 1,372 k-points): 67 s on 4 vCPUs (Intel Xeon).", "Our DFT code, r²SCAN single point (10 atoms, 9×9×9 k-mesh): 28 s on 4 vCPUs (AMD EPYC).", "Together these used 13 vCPU-minutes."]}}